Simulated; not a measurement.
{"formula": "SrRh3Si2", "space_group": "P6/mmm", "property": "Bader charges", "method": {"name": "r²SCAN, with Bader's analysis of the density", "program": "our DFT code", "known_error": "In our tests on over 100 crystals, our DFT code's and VASP's mean charges of an element differed by 0.01 e in the median, and by about 0.3 e at most, in perchlorates, where our DFT code's match a calculation with all the electrons."}, "notes": ["A Bader charge is not an oxidation state: in a salt it's usually smaller, and in an alloy it also counts how the atoms share the space.", "Our own script averages the atoms' charges, and gives any maximum of the density on a bond between two like atoms of a non-metal or metalloid to those atoms.", "Electrons between the atoms, as in an electride, count as an atom's unless the density has a maximum there."], "structure": {"cell": {"a": 5.71, "c": 3.54}, "sites": [["Sr", "1a", 0, 0, 0], ["Rh", "3g", 0.5, 0, 0.5], ["Si", "2c", "1/3", "2/3", 0]], "relaxed_in": "r²SCAN", "starting_structure": "a calculated one from the Alexandria database"}, "values": {"mean_charges_e": {"Sr": 1.4, "Rh": -0.86, "Si": 0.6}, "mean_basin_volumes_Å3": {"Sr": 17.2, "Rh": 19.5, "Si": 12.1}}, "ground_state": {"method": "r²SCAN", "program": "our DFT code", "energy_above_hull_meV_per_atom": 24, "magnetic_order": "none"}, "notes_on_the_results": {"notes": ["The remaining notes are on the crystal's structure and ground state.", "The crystal lies 24 meV per atom above another structure of this formula, one from our own calculations in space group Imma."]}, "run_times": {"this_property": ["Our DFT code, r²SCAN single point with Bader charges (6 atoms, 1,134 k-points): 17 s on 4 vCPUs (AMD EPYC)."]}}